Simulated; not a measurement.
{"formula": "Sr3FeSn2O9", "space_group": "P-3m1", "property": "magnetic ground state among collinear orders", "method": {"name": "r²SCAN+U (U = 2.5 eV on Fe)", "program": "dft", "known_error": "On oxides and halides with a U in our tests, it told rightly whether a magnet has a net moment or is an antiferromagnet in 158 of 184, missed measured ordered moments by 0.3 μB on average, and gave an order to 10 of 11 that really have none. Its competing phases and elements may have used one too. Put on one zero, their energies agreed within 0.13 meV per atom in nine of ten, but about one magnetic run in fifty ended in another state."}, "notes": ["The moments are spins alone, and a site's is that within a sphere whose radius is about 0.4 of its atom's shortest bond.", "The values with spin–orbit coupling rest on a further run, with no atom moved and the spins started along c. All the others leave it out.", "The polarisation is averaged over about 0.1 eV."], "caution": "Some of these results are doubtful; see the notes after them.", "values": {"magnetic_order": "ferromagnetic", "kind_of_order_is_decided_in_this_method": false, "net_moment_μB_per_formula_unit": 4.0, "magnetisation_T": 0.24, "site_moments_μB": {"Fe": 3.58}, "spin_polarisation_at_fermi_level_percent": 100, "whole_band_gap_of_the_insulating_spin_eV": 2.47, "with_spin_orbit": {"sizes_of_spin_moments_μB": {"Fe": 3.58}, "net_spin_moment_μB_per_formula_unit": 4.0}, "without_it_on_the_same_k_points": {"sizes_of_spin_moments_μB": {"Fe": 3.59}, "net_spin_moment_μB_per_formula_unit": 4.0}, "list_of_orders": [{"order": "parallel spins", "energy_meV_per_magnetic_atom": 0}, {"order": "spins opposed in none of the Fe–Fe pairs at 5.65 Å and half at 6.94 Å", "energy_meV_per_magnetic_atom": 6.9}, {"order": "spins opposed in none of the Fe–Fe pairs at 5.65 Å and all at 6.94 Å", "energy_meV_per_magnetic_atom": 14.0}, {"order": "spins opposed in 2/3 of the Fe–Fe pairs at 5.65 Å and none at 6.94 Å", "energy_meV_per_magnetic_atom": 119}]}, "structure": {"cell": {"a": 5.646, "c": 6.941}, "sites": [["Sr", "1a", 0, 0, 0], ["Sr", "2d", "1/3", "2/3", 0.3413], ["Fe", "1b", 0, 0, 0.5], ["Sn", "2d", "1/3", "2/3", 0.8294], ["O", "3e", 0.5, 0, 0], ["O", "6i", 0.163, 0.837, 0.6599]], "relaxed_in": "r²SCAN+U (U = 2.5 eV on Fe)", "starting_structure": "a calculated one from the Alexandria database"}, "ground_state": {"method": "r²SCAN+U", "program": "dft", "energy_above_hull_meV_per_atom": 58}, "notes_on_the_results": {"notes": ["By their coarse meshes of k-points, the list's energies can be several meV off.", "The magnetic order is undecided, since the lowest states are too close to rank with confidence. One of them has opposed spins and no net moment, and the values are for another.", "This is the lowest state found from six collinear starts. The list's distances and energies, per Fe, are from rougher runs with fewer k-points, on the structure relaxed from parallel spins. With the full k-points, and relaxed only where that promised a gain, the best other state of short period lies 9.2 meV per Fe higher. An order that turns over less often, as with two layers up and two down, lies closer to parallel spins, at +3.6 meV per Fe with the full k-points, but isn't counted as the best other state. The list leaves out further states, from +121 up.", "The Fe ions lie on a symmetry axis and, by a rough count from the net moment, may have their d level partly filled, and no run started from a Jahn–Teller distortion that alternates from ion to ion. So r²SCAN+U could have missed a gap that needs such a distortion, or an order of the orbitals or charges.", "The electrons with a U may settle in several states, and this is the lowest that a search found in this cell.", "The ground state's Fermi level lies about 0.5 eV below a gap of about 1.6 eV, with 1 hole between them for every 15 atoms. It is a half-metal, with its gap in the minority spin.", "The crystal comes out as a metal with its U, which suits insulators: a U favours moments, and an order of charges or orbitals that would open a gap can be missed."]}}